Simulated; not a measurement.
{"formula": "Sr6RhAu", "space_group": "C2/m", "property": "electric field gradients and quadrupole couplings", "method": {"name": "r²SCAN+rVV10", "program": "dft", "known_error": "In our tests on 74 crystals, 83 quadrupole couplings of various elements lay typically 10% from the measured ones, and within 25% four times in five, though small ones can be far off."}, "notes": ["The gradients are for atoms at rest. Vzz is the tensor's principal value of largest size. A coupling is the size of eQVzz/h, for the isotope's tabulated quadrupole moment Q (Stone, IAEA, INDC(NDS)-0833, 2021). A site's number counts its element's sites in the structure's order. The gradients are calculated with harder PAW data than usual, which can change the gradients at elements other than Au by about a tenth.", "Spin–orbit coupling is left out, which can move the gradients at and beside Au. In our tests it moved some heavy elements' by next to nothing, and Bi's in Bi₂Se₃ by over half."], "caution": "Some of these results are doubtful; see the notes after them.", "values": {"sites": {"Sr1": {"Vzz_1e21_V_per_m2": -6.4, "asymmetry": 0.0, "isotope": "87Sr", "quadrupole_coupling_size_MHz": 47.2, "highest_NQR_line_MHz": 7.87}, "Sr2": {"Vzz_1e21_V_per_m2": 3.3, "asymmetry": 0.47, "isotope": "87Sr", "quadrupole_coupling_size_MHz": 24.3, "highest_NQR_line_MHz": 3.98}, "Rh": {"Vzz_1e21_V_per_m2": -0.6, "asymmetry": 0.38}}}, "structure": {"cell": {"a": 7.479, "b": 12.864, "c": 7.47, "beta": 107.59}, "sites": [["Sr", "4i", 0.2463, 0, 0.7609], ["Sr", "8j", 0.2349, 0.1596, 0.2416], ["Rh", "2a", 0, 0, 0], ["Au", "2d", 0, 0.5, 0.5]], "relaxed_in": "r²SCAN+rVV10", "starting_structure": "a calculated one from the Alexandria database"}, "ground_state": {"method": "r²SCAN+rVV10", "program": "dft", "energy_above_hull_meV_per_atom": 16, "magnetic_order": "none"}, "notes_on_the_results": {"notes": ["By Löwdin's projections, Au's d orbitals hold 9.68 electrons, and dxy + dx²−y² − (dxz + dyz)/2 − dz² is −0.01, with z along the axis of Vzz. These counts move charge from anions to cations, so they compare only between sites with like neighbours, and to about 0.03 electron. A positive imbalance makes Vzz more positive, but uneven p orbitals, which aren't counted, often outweigh it.", "At Sr1, Sr2 and Rh, a coarser mesh of k-points may change the gradient by up to a quarter, or by 0.04 × 10²¹ V/m² where it is small.", "Where the asymmetry is near 1, Vzz's sign and axis say little."]}, "run_times": {"this_property": ["r²SCAN+rVV10 single point with electric field gradients, 2 runs (8 atoms, 800 eV cutoff): 55 s (576 k-points) and 1.8 min (11×11×11 k-mesh) on 16 vCPUs (AMD EPYC).", "r²SCAN+rVV10 single point (8 atoms, 256 k-points): 18 s on 16 vCPUs (AMD EPYC).", "Together these used 47 vCPU-minutes."]}}